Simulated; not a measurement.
{"formula": "Ti4ZnSbN2", "space_group": "P-6m2", "property": "orbital make-up of the electronic states", "method": {"name": "r²SCAN, with Löwdin's projections of the states", "program": "our DFT code", "known_error": "In our tests on 61 crystals, our DFT code and VASP agreed within 0.05 eV on a centre and 1 point on a share nine times in ten, but another choice of orbitals often changes a share by 10 to 60% of itself, and typically moves a centre by 0.1 eV, or by 0.3 for an early metal's d and 0.7 for a metal's p."}, "notes": ["Our DFT code projects the states on free atoms' orbitals, made orthogonal by Löwdin's method, and our own script averages over energy, so counts and shares are approximate.", "A shell's centre is the mean energy of the middle 80% of its filled states, over all its element's atoms, and its marks are the means around their 10% and 90% points. Its count includes its share of the bonds, so a formally empty shell has one too.", "What a shell has below the lowest energy that is counted, as in the 2s bands of N, O and F, is left out, so its count can be short.", "In our tests against measurement (in arXiv:1505.05245 and arXiv:2007.11150), r²SCAN put the d states of Zn and Cd 1.6 to 3.2 eV too high.", "Energies are from the Fermi level, and states are counted down to −12 eV, or −17 for Zn 3d and Sb 5s. A shell may have gaps between its marks, so its centre is a mean and needn't be a level. Weight in a distant band can pull a mark far out, and the centre too.", "Densities of states are of both spins, and are converged to about 5%, except beside narrow peaks and in dips. Those at the Fermi level are averaged over about 0.1 eV, so beside a steep edge they take in its tail.", "The rest of the states lies in shells that aren't named, such as most elements' outer s, or in no orbital, as between the atoms. Most metals' empty p shells aren't projected on, so their neighbours' counts and shares take in part of that weight.", "These states are calculated without spin–orbit coupling, which would split Sb 5p."], "structure": {"cell": {"a": 3.12, "c": 13.065}, "sites": [["Ti", "2g", 0, 0, 0.332], ["Ti", "2h", "1/3", "2/3", 0.1666], ["Zn", "1a", 0, 0, 0], ["Sb", "1d", "1/3", "2/3", 0.5], ["N", "2i", "2/3", "1/3", 0.2472]], "relaxed_in": "r²SCAN", "starting_structure": "a calculated one from the Open Quantum Materials Database"}, "values": {"filled_shells": {"Ti 3d": {"electrons_per_atom": 2.8, "centre_eV": -2.54, "lower_mark_eV": -6.1, "upper_mark_eV": -0.4}, "Zn 3d": {"electrons_per_atom": 9.9, "centre_eV": -6.95, "lower_mark_eV": -7.2, "upper_mark_eV": -6.7}, "Sb 5s": {"electrons_per_atom": 1.6, "centre_eV": -10.54, "lower_mark_eV": -13.4, "upper_mark_eV": -5.2}, "Sb 5p": {"electrons_per_atom": 3.4, "centre_eV": -4.38, "lower_mark_eV": -7.7, "upper_mark_eV": -1.3}, "N 2p": {"electrons_per_atom": 4.1, "centre_eV": -5.59, "lower_mark_eV": -6.7, "upper_mark_eV": -4.7}}, "states_at_the_fermi_level_per_eV_per_atom": 0.67, "mean_states_per_eV_per_atom_in_ranges_from_the_fermi_level": {"−1.5 to 0 eV": 0.57, "−0.3 to 0 eV": 0.49, "0 to 0.3 eV": 0.68, "0 to 1.5 eV": 0.72}, "shares_at_the_fermi_level_percent": {"Ti 3d": 84, "Sb 5p": 9, "N 2p": 2, "the rest": 4}, "states_at_the_fermi_level_per_eV_per_atom_of_its_element": {"Ti 3d": 1.13, "Zn 3d": 0.01, "Sb 5s": 0.012, "Sb 5p": 0.51, "N 2p": 0.05}}, "ground_state": {"method": "r²SCAN", "program": "our DFT code", "energy_above_hull_meV_per_atom": 135, "magnetic_order": "none"}, "notes_on_the_results": {"notes": ["Within 1.5 eV of the Fermi level the density of states, per eV and atom and averaged over about 0.1 eV, is highest (0.98) at +1.15 eV. Within 1.5 eV of the Fermi level it is lowest (0.39) at −0.60 eV."]}, "run_times": {"this_property": ["Our DFT code, r²SCAN single point with density of states (8 atoms, 507 k-points, 2,880-point k-mesh for the density of states): 33 s on 4 vCPUs (AMD EPYC)."]}}